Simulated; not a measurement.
{"formula": "HfTiMn", "space_group": "Imma", "property": "magnetic ordering temperature, exchange couplings and magnons", "method": {"name": "r²SCAN linear response, with a classical Monte Carlo", "program": "The DFT code and UppASD 6.0.2"}, "notes": ["The spins are turned slightly, with all the electrons free to relax, and the energy is mapped on E = −Σ J e·e over pairs of unit vectors, so a positive J favours parallel spins.", "The Curie–Weiss temperature is much rougher than an ordering temperature, and can have the wrong sign where couplings compete.", "A coupling's neighbours are the number of such pairs that an atom of its first site has, on average.", "The values leave out spin–orbit coupling.", "The remaining notes are on the crystal's structure and ground state.", "r²SCAN can give a metal moments that are too large, or that the real one lacks, and can choose the wrong order.", "r²SCAN's large moments on Mn made several metals' volumes over 5% too large in our tests."], "caution": "Some of these results are doubtful; see the notes after them.", "values": {"curie_temperature_K": 472, "mean_field_temperature_K": 539, "curie_weiss_temperature_K": 539, "model_keeps_the_order": true, "magnon_bandwidth_meV": 186, "mean_spins_by_hirshfeld_partitioning_μB": {"Mn": 2.93}, "chief_couplings": [{"pair": "Mn–Mn", "distance_Å": 2.67, "neighbours": 2, "J_meV": 12.8}, {"pair": "Mn–Mn", "distance_Å": 5.29, "neighbours": 4, "J_meV": 11.6}, {"pair": "Mn–Mn", "distance_Å": 5.29, "neighbours": 4, "J_meV": 4.3}, {"pair": "Mn–Mn", "distance_Å": 5.32, "neighbours": 2, "J_meV": 8.3}, {"pair": "Mn–Mn", "distance_Å": 5.34, "neighbours": 2, "J_meV": -3.1}, {"pair": "Mn–Mn", "distance_Å": 5.95, "neighbours": 4, "J_meV": 5.5}, {"pair": "Mn–Mn", "distance_Å": 7.03, "neighbours": 8, "J_meV": -3.4}, {"pair": "Mn–Mn", "distance_Å": 8.01, "neighbours": 2, "J_meV": 4.2}]}, "structure": {"cell": {"a": 5.342, "b": 5.321, "c": 7.434}, "sites": [["Hf", "4e", 0, 0.25, 0.6219], ["Ti", "4a", 0, 0, 0], ["Mn", "4c", 0.25, 0.25, 0.25]], "relaxed_in": "r²SCAN", "starting_structure": "a calculated one from the Alexandria database"}, "ground_state": {"method": "r²SCAN", "program": "dft", "energy_above_hull_meV_per_atom": 33, "magnetic_order": "ferrimagnetic"}, "notes_on_the_results": {"notes": ["In this calculation it is a metal. The moments on Hf (0.92 μB) and Ti (0.98 μB) count as induced, and not as spins. Induced moments are by Hirshfeld's partitioning. The spins of Mn are given the atoms' own moments, by Hirshfeld's partitioning, since the DFT code's figure for the moment that turns with each is much smaller, or of the other sign. The magnons depend on that choice, and are rough.", "All of one atom's couplings add up to: Mn +139 meV. The model fades them out between 12 and 24 Å, and each sum is of the faded ones, though the chief couplings are given whole. Couplings that aren't listed change these sums markedly.", "In the model this order is stable against every small turn, so no spiral, canting or other order lies lower.", "The magnons are from linear spin-wave theory without anisotropy, and the stiffness D of ħω = Dq² is 1590 meV Å², the geometric mean of three principal values that run from 1200 to 2500. That is an exchange stiffness A of 12 pJ/m. The stiffness is for the crystal's own net moment, which is 0.35 times the sum of the model's spins. With the two so far apart, neither stiffness is given as a value. The higher magnons would be broadened by the electrons' spin flips.", "The response is on a k-mesh of 1,000 points, with a smearing of 0.1 eV.", "A metal's distant couplings converge slowly. In our test on 142 metals of up to 16 atoms, by the force theorem, a k-mesh 1.5 times as fine, with the couplings faded out by 36 Å, changed the mean-field temperature by a median 1%. It changed those stiffnesses and magnon speeds that we would give as values by a median 3%, and one in ten by over 14%, and it reversed the order's stability against small turns in 9 of the metals."]}, "run_times": {"this_property": ["r²SCAN single point (6 atoms, 5×5×5 k-mesh, spin-polarised, light settings): 8 s on 4 vCPUs (AMD EPYC).", "r²SCAN single point with exchange couplings (6 atoms, 10×10×10 k-mesh, spin-polarised): 19 min on 8 vCPUs (Intel Xeon).", "UppASD, classical Heisenberg Monte Carlo temperature scan with the model's ground state and spin waves (2 spins and 1,098 couplings per cell, supercells of some thousands of spins): 4.4 min on 4 vCPUs (AMD EPYC).", "Together these used 2.8 vCPU-hours."]}}